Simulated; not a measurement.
{"formula": "PdCu5Zn4", "space_group": "C2/m", "property": "plasma frequency and Fermi velocity", "method": {"name": "r²SCAN", "program": "The DFT code and BoltzTraP2 26.3.1", "known_error": "In our tests on 28 metals, its plasma frequencies missed the measured ones by 13% in the median and were mostly too high, most of all in the magnets Fe and FeSn, at 1.7 and 2.6 times the measured."}, "notes": ["BoltzTraP2 interpolated the bands from 10474 irreducible k-points. The sums over the Fermi surface are at 300 K, without spin–orbit coupling. The plasma frequency is Drude's, unscreened. All electrons are taken to have one mean free path λ, which isn't calculated. Correlations that make electrons heavier are left out."], "structure": {"cell": {"a": 13.397, "b": 3.701, "c": 5.233, "beta": 103.6}, "sites": [["Pd", "2a", 0, 0, 0], ["Cu", "2c", 0, 0, 0.5], ["Cu", "4i", 0.1997, 0, 0.5993], ["Cu", "4i", 0.3961, 0, 0.2045], ["Zn", "4i", 0.2004, 0, 0.1008], ["Zn", "4i", 0.4019, 0, 0.6905]], "relaxed_in": "r²SCAN", "starting_structure": "a calculated one from the Alexandria database"}, "values": {"plasma_frequency_eV": 7.72, "rms_fermi_velocity_1e5_m_per_s": 10.0, "resistivity_times_mean_free_path_1e-16_ohm_m2": 8.58, "lowest_plasma_frequency_eV": 7.28, "highest_plasma_frequency_eV": 8.09, "resistivity_times_mean_free_path_along_best_axis_1e-16_ohm_m2": 7.84, "resistivity_times_mean_free_path_along_worst_axis_1e-16_ohm_m2": 9.15}, "ground_state": {"method": "r²SCAN", "program": "dft", "energy_above_hull_meV_per_atom": 26, "magnetic_order": "none"}, "notes_on_the_results": {"notes": ["The plasma frequency is 8.09 eV along b, 7.77 at 27° from the normal to the ab plane and 7.28 at 8° from [10−1], with a root mean square of 7.72. On their own k-mesh, these sums have 0.29 states per eV and atom at the Fermi level.", "The resistivity times λ is 7.84 × 10⁻¹⁶ Ω m² along b, 8.86 at 11° from the normal to the ab plane and 9.15 at 11° from a, with a harmonic mean of 8.58."]}, "run_times": {"this_property": ["r²SCAN single point with band energies, 22 runs (10 atoms, 405 k-points): from 14 s (bands at 176 k-points) to 28 s (bands at 1,047 k-points) on 16 vCPUs (AMD EPYC), summing to 7.9 min.", "BoltzTraP2, band interpolation and Boltzmann transport, 3 runs (10 atoms, 6 bands): from 13 s (176 irreducible k-points) to 20 s (1,318 irreducible k-points) on 4 vCPUs (AMD EPYC), summing to 47 s.", "BoltzTraP2, band interpolation and Boltzmann transport, 2 runs (10 atoms, 6 bands): 32 s (3,455 irreducible k-points) and 6.8 min (10,474 irreducible k-points) on 32 vCPUs (AMD EPYC).", "Together these used 6.1 vCPU-hours."]}}